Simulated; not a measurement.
{"formula": "Y2SnAs", "space_group": "Cmcm", "property": "Mössbauer parameters", "of": {"nucleus": "119Sn"}, "method": {"name": "r²SCAN+rVV10", "program": "dft", "known_error": "In our tests its isomer shifts missed 27 measured ones by 0.12 mm/s on average, and its splittings were typically a quarter off, and too large for tin(II)."}, "notes": ["The parameters are for atoms at rest. Velocities are for the γ ray of 23.87 keV. The splitting has the sign of eQVzz, for the excited level's tabulated quadrupole moment Q of −132 mb (Stone, IAEA, INDC(NDS)-0833, 2021).", "The isomer shift is against CaSnO₃ or SnO₂, from the density at the nucleus by a straight line that is fitted to the measured shifts of 27 sites. How well it ranks similar crystals hasn't been tested.", "Spin–orbit coupling is left out, which can move the gradients at and beside Sn. In our tests it moved some heavy elements' by next to nothing, and Bi's in Bi₂Se₃ by over half."], "values": {"sites": {"Sn": {"isomer_shift_mm_per_s": 1.91, "quadrupole_splitting_mm_per_s": 1.49, "Vzz_1e21_V_per_m2": -17.0, "asymmetry": 0.59, "Vzz_axis": "along a"}}}, "structure": {"cell": {"a": 4.309, "b": 23.023, "c": 4.191}, "sites": [["Y", "4c", 0, 0.0677, 0.25], ["Y", "4c", 0, 0.3115, 0.25], ["Sn", "4c", 0, 0.4532, 0.25], ["As", "4c", 0, 0.1887, 0.25]], "relaxed_in": "r²SCAN+rVV10", "starting_structure": "a calculated one from the Alexandria database"}, "ground_state": {"method": "r²SCAN+rVV10", "program": "dft", "energy_above_hull_meV_per_atom": 32, "magnetic_order": "none"}, "notes_on_the_results": {"notes": ["By Löwdin's projections, Sn's valence shell holds 1.34 s and 3.06 p electrons, of which the p orbital along the axis of Vzz holds 1.16 electrons, and the two across it 0.95 each on average. These counts move charge from anions to cations, so they compare only between sites with like neighbours, and to about 0.03 electron. In our tests such counts followed large changes of a gradient, but not always those of about 10%. In a few test crystals an s electron was worth about +3.6 mm/s of shift, and a p electron −0.4."]}, "run_times": {"this_property": ["r²SCAN+rVV10 single point with electric field gradients, 2 runs (8 atoms): 12 s (880 k-points) and 17 s (1,920 k-points) on 16 vCPUs (AMD EPYC).", "r²SCAN+rVV10 single point (8 atoms, 480 k-points): 14 s on 16 vCPUs (AMD EPYC).", "Together these used 11 vCPU-minutes."]}}